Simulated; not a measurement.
{"formula": "Rb2Sc4O7", "space_group": "P-31m", "property": "elastic stiffness", "method": {"name": "r²SCAN, from the stresses under strains of about 1% with the atoms relaxed, at 0 K", "program": "dft", "known_error": "In our tests of r²SCAN on semiconductors and insulators without moments, the bulk modulus was typically 6% from the measured one (167 crystals), and the shear modulus 4%, mostly too high (57)."}, "notes": ["The constants are the independent ones, in Voigt's notation, with x along a and y in the plane of a and b.", "The first three moduli are a polycrystal's, as Hill's means of Reuss's and Voigt's bounds, and they give the sound speeds and the Debye temperature. The hydrostatic bulk modulus is a single crystal's, in the limit of zero pressure. The minimum conductivity is Cahill's estimate of what vibrations alone would carry in the same solid fully disordered, at high temperature, and isn't the crystal's.", "An elastically stable crystal can still have unstable vibrations.", "The remaining notes are on the crystal's structure and ground state.", "The gap in r²SCAN is typically 20 to 30% too narrow, by our tests."], "values": {"bulk_modulus_GPa": 108, "shear_modulus_GPa": 51.7, "young_modulus_GPa": 134, "poisson_ratio": 0.29, "elastically_stable": true, "elastic_constants_GPa": {"C11": 197, "C12": 90.4, "C13": 55.6, "C33": 182, "C44": 46.0, "C15": 12.9}, "density_g_per_cm3": 4.05, "hydrostatic_bulk_modulus_GPa": 107, "bulk_modulus_bounds_GPa": [107, 109], "shear_modulus_bounds_GPa": [49.4, 53.9], "universal_anisotropy_index": 0.47, "bulk_over_shear_modulus": 2.09, "young_moduli_along_x_y_z_GPa": [142, 142, 160], "linear_compressibilities_along_x_y_z_per_TPa": [2.74, 2.74, 3.82], "longitudinal_sound_speed_km_per_s": 6.61, "transverse_sound_speed_km_per_s": 3.57, "mean_sound_speed_km_per_s": 3.99, "debye_temperature_K": 486, "minimum_lattice_thermal_conductivity_W_per_m_K": 1.3}, "structure": {"cell": {"a": 5.51, "c": 7.219}, "sites": [["Rb", "2c", "1/3", "2/3", 0], ["Sc", "2d", "1/3", "2/3", 0.5], ["Sc", "2e", 0, 0, 0.2717], ["O", "1a", 0, 0, 0], ["O", "6k", 0.352, 0, 0.3389]], "relaxed_in": "r²SCAN", "starting_structure": "a calculated one from the Open Quantum Materials Database"}, "ground_state": {"method": "r²SCAN", "program": "dft", "energy_above_hull_meV_per_atom": 31, "magnetic_order": "none"}, "run_times": {"this_property": ["r²SCAN relaxation in a fixed cell for the elastic constants, 3 runs (13 atoms, 108 k-points): from 18 s (4 steps) to 67 s (5 steps) on 4 vCPUs (Intel Xeon), summing to 1.8 min.", "r²SCAN relaxation in a fixed cell for the elastic constants (13 atoms, 108 k-points, 5 steps): 5 s on 16 vCPUs (AMD EPYC 9R45).", "Together these used 8.5 vCPU-minutes."]}}